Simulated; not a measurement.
{"formula": "Y2ZnS4", "space_group": "Pnma", "property": "point defect", "of": {"defect": "N on S's site", "site": ["S", "4c", 0.4096, 0.25, 0.2738]}, "method": {"name": "HSE06 supercell at one k-point, with the atoms held where r²SCAN left them after a search in PBEsol, and corrected for its size", "program": "VASP 6.6.1, with our DFT code for the band gap and the permittivities, and pydefect 0.10.1 for the correction", "known_error": "Only two deep acceptors' levels were checked, which were 0.06 and 0.13 eV deeper than measured; it binds localised holes less deeply than our study in r²SCAN, by up to 2 eV in the widest gaps."}, "notes": ["The remaining notes are on the crystal's structure and ground state.", "The gap in r²SCAN is typically 20 to 30% too narrow, by our tests."], "caution": "Some of these results are doubtful; see the notes after them.", "structure": {"cell": {"a": 13.518, "b": 7.892, "c": 6.306}, "sites": [["Y", "4a", 0, 0, 0], ["Y", "4c", 0.2336, 0.25, 0.4947], ["Zn", "4c", 0.4081, 0.25, 0.912], ["S", "4c", 0.0687, 0.25, 0.7414], ["S", "4c", 0.4096, 0.25, 0.2738], ["S", "8d", 0.1679, 0.5158, 0.2463]], "relaxed_in": "r²SCAN", "starting_structure": "a calculated one from the Materials Project"}, "values": {"host_band_gap_eV": 3.38, "stable_charges": null, "transition_levels": [{"charges": "+2/-1", "above_valence_band_eV": null, "below_conduction_band_eV": null}]}, "ground_state": {"method": "r²SCAN", "program": "our DFT code", "energy_above_hull_meV_per_atom": 17, "magnetic_order": "none"}, "notes_on_the_results": {"notes": ["Charges from +3 to −1 were calculated, in a supercell of 56 atoms whose images lie 10.1 Å apart. There, at one mean-value k-point, away from Γ, VASP relaxed 20 defect structures with PBEsol, and then, with r²SCAN, the best at each charge that the defect held. A relaxation stops, often at its first step in the second functional, once it is predicted to gain under 4 meV more in the first or 8 meV in the second, and that gain is counted. One that runs out of steps may have up to 50 meV left. The size correction (after Kumagai and Oba) uses a static permittivity of 11.8 to 14.0 by axis. Of three sites it is on the one that is lowest at a charge of −1, by 0.02 and 0.33 eV in PBEsol. Its other charges were started only there, and on another site its levels may differ.", "VASP then ran HSE06 on five of the defect's structures and on the perfect cell, with the atoms held. Those are the states that were stable in r²SCAN or might become so, and the hybrid hasn't tested any other charge. The valence-band top is the perfect cell's highest level, moved by r²SCAN's step from its k-point to the true top, and the gap of 3.4 eV is HSE06's by our DFT code.", "The study in r²SCAN has these doubts. The closed shell at a charge of +1 came out unstable beside a stable open one, from whose structure it wasn't started. So a lower form or spin of it may have been missed, and its energy and levels aren't settled. The hybrid ran only on its structures, so a level beside a charge of +1 isn't settled here either.", "As the Fermi level rises through the gap, the defect's charge seems to go from +2 to −1. (+2/−1) isn't settled, and came out 0.46 eV above the valence-band top and 2.93 eV below the conduction-band bottom. It takes more than one electron at once (negative U), and there the charge +1 lies 0.23 eV higher and 0 lies 0.24 eV higher.", "Counting from the valence-band top, the study from r²SCAN's energies, in the same gap, has (+2/0) at 0.37 eV; (0/−1) at 0.38 eV. That study's energy at a charge of 0 isn't plain r²SCAN's, whose self-interaction tends to spread a carrier. The trapped hole's energy is taken from its orbital, as calculated in the same structure without that carrier. Not all of that study's levels are settled.", "At a charge of −1, it has 1 Zn at 1.99 Å and 3 Y at 2.28 Å, where S had 1 Zn at 2.28 Å and 3 Y at 2.72 to 2.76 Å, and lies 0.3 Å off the site. At a charge of +2, with one unpaired electron and 66% of the atoms' spin on one N, it has 1 S at 1.68 Å and 2 Y at 2.27 Å, where S had 1 Zn at 2.28 Å and 3 Y at 2.72 to 2.76 Å (of which 1 Y is now 3.77 Å away and 1 Zn is now 4.34 Å away), and lies 2.0 Å off the site.", "With self-interaction taken out, the study in r²SCAN traps a hole 0.38 eV from the valence-band top, at a charge of 0. Methods can differ by half an eV or more on such a carrier, even on one structure.", "At a charge of +2 it has moved so far that it is really an interstitial beside a vacancy. Only the nearest neighbours are listed, so longer bonds may be left out.", "HSE06 often makes so wide a gap too narrow, by a few tenths of an eV or, in the widest, by over 2 eV, so levels may lie further from one edge or both than is given, and one just inside the true gap may be missed.", "The remaining notes are on the crystal's structure and ground state.", "Learned potentials relaxed some other structures of this formula and put them higher, and DFT didn't calculate them, so one may still be lower."]}, "run_times": {"this_property": ["Our DFT code, r²SCAN single point (28 atoms, 18 k-points): 12 s on 4 vCPUs (AMD EPYC 9R45).", "Our DFT code, HSE06 single point (28 atoms, 18 k-points): 1.9 min on 32 vCPUs (AMD EPYC).", "Our DFT code, r²SCAN single point with band energies (28 atoms, 32 k-points, bands at 4 k-points): 35 s on 4 vCPUs (Intel Xeon 6975P-C).", "Our DFT code, r²SCAN DFPT Γ-point phonons, permittivity and Born charges with their ground state (28 atoms, 24 k-points, further k-points of its own for the field's response): 6.5 min on 16 vCPUs (AMD EPYC).", "pydefect, finite-size charge corrections, 33 runs: 2 to 3 s each on 4 vCPUs, summing to 74 s.", "Its runs, timed or not, include those on the perfect crystal, and the semilocal search for the defect's structures."]}}